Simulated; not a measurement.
{"formula": "NiIr4", "space_group": "I4/m", "property": "magnetic moments under pressure", "method": {"name": "r²SCAN, from cells of slightly less and more volume with the shape and atoms relaxed, at 0 K", "program": "dft", "known_error": "In our tests of r²SCAN on three strongly magnetic metals, the net moment's fall with pressure was within 12% of the measured one in two of them, but three times too small in YFe₂, and in 29 crystals whose d ln m/d ln V was 1 or more, another meta-GGA found no magnetic order in half, and typically differed by a factor of two in the rest."}, "notes": ["The values leave out spin–orbit coupling.", "The remaining notes are on the crystal's structure and ground state.", "r²SCAN can give a metal moments that are too large, or that the real one lacks, and can choose the wrong order."], "values": {"log_moment_slope_with_log_volume": 4.23, "hydrostatic_bulk_modulus_GPa": 337}, "structure": {"cell": {"a": 5.993, "c": 3.783}, "sites": [["Ni", "2a", 0, 0, 0], ["Ir", "8h", 0.2016, 0.3983, 0]], "relaxed_in": "r²SCAN", "starting_structure": "a calculated one from the Alexandria database"}, "ground_state": {"method": "r²SCAN", "program": "dft", "energy_above_hull_meV_per_atom": 17, "magnetic_order": "ferromagnetic"}, "notes_on_the_results": {"notes": ["With 2% less and more volume (steps of 0.02 in ln V), and the shape and atoms relaxed, in the same magnetic order, the pressure changes by +7.08 and −6.41 GPa, which is a bulk modulus of 337 GPa. Each 1% of volume changes a by 0.33% and c by 0.34%.", "The integral of the spin density's size, which is 0.27 μB per atom, changes by −8.96% when squeezed and by +7.96% when stretched, so d ln m/d ln V is 4.23. The net moment changes by −0.107 and +0.095 μB per formula unit."]}, "run_times": {"this_property": ["r²SCAN relaxation in a fixed cell, 5 runs (5 atoms, 1,296 k-points, spin-polarised): from 11 s (3 steps) to 18 s (4 steps) on 16 vCPUs (AMD EPYC), summing to 73 s."]}}